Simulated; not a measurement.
{"subject": "Segregation of O as an interstitial to the coincidence interface of Al3Sc(111) with Ta-terminated WC-type TaN(0001)", "series": ["Guests as interstitials at the coincidence interface of Al3Sc(111) with Ta-terminated WC-type TaN(0001), in which the guest changes", "O as an interstitial at the interfaces of Al3Sc (L12), in which the other material or the faces that meet changes"], "method": "Plane-wave PAW r²SCAN, at a cutoff of 540 eV, with no spin–orbit coupling, zero-point energy or entropy. The periodic cell has 156 sites and one guest for every 0.87 nm² of the interface, 10.0 Å from its images. Its size is fixed, and its second interface, whose atoms are held, is 14.3 Å away across the Al3Sc. The learned potential PET-MAD proposed forms at the interface from 57 starts. r²SCAN relaxed 6 of those forms, mostly the likeliest to be lowest. The perfect crystal, in a cell of 108 sites, was searched likewise. Throughout, the perfect crystal included, the guest is an added atom. It may prefer another sort of site, which isn't compared here. A guest beside a vacancy wasn't tried, and a large one may lie lower there. Nor was it tried on the sites of the TaN or inside that, where it may lie lower. Relaxations ran to 0.015 eV/Å, looser than the program's default, on 4 k-points with a Gaussian smearing of 0.25 eV. Each energy is a single point on 27 k-points, at a smearing of 0.15 eV, with a search for lower electronic states, extrapolated to no smearing. In those the program solves a few k-points and interpolates to the rest, which isn't its default, and the search's trials take a coarser mesh. The other cells' meshes are about as dense. The other methods are such single points on r²SCAN's lowest structures, scaled to their own volume of Al3Sc: PBEsol (510 eV, lengths × 0.9961) and RPBE (510 eV, lengths × 1.0128). Neighbours are an element's atoms up to 1.25 times as far as its nearest. A Bader charge is left out where the program warned that the basins are ill-defined. A segregation energy is a form's energy less that of the guest's lowest form in the perfect crystal, so a negative one means that the interface binds it. Whether the guest would dissolve or precipitate isn't tested.", "known_errors": "In our tests on 6 cases at interfaces, twice the area moved the lowest segregation energy by 0.04 eV on average (8% of the mean size, and at most 0.11 eV), and the change in the work of separation by 0.07 eV on average (8% of the mean size, and at most 0.18 eV). Harder searches on other potentials found a form over 0.05 eV lower, in the bulk or at the interface, in none of 20 random cases, and on the faces in 4 of 20. None of those tests had a compound wire or SiO2. An added guest in a conducting compound has many forms. ", "lab_check": "Too few measurements could be compared to pass or fail our segregation energies at interfaces. Against the only one, a loosely measured enthalpy at Al's interface with Al₂O₃, r²SCAN bound the guest too weakly, by 57% of the measured size.", "clean_interface": {"method": "r²SCAN", "surface_cells_of_wire_and_partner": [1, 4], "angle_between_their_shortest_lattice_vectors_deg": 0.0, "wire_strain_percent": 0, "partner_principal_strains_percent": [-1.6, -1.6], "wire_thickness_A": 14.3, "partner_thickness_A": 11.1, "wire_atoms_in_a_full_layer": 12, "wire_atoms_added_at_the_interface": 0, "wires_outer_layers": [{"atoms": 12, "spacing_from_the_partners_first_layer_A": 2.37}], "pairs_across_the_interface": {"Al-N": {"shortest_A": 3.78}, "Al-Ta": {"shortest_A": 2.82, "within_3.49_A": {"pairs_per_nm2": 31.1, "mean_A": 2.85}}, "Sc-N": {"shortest_A": 4.02}, "Sc-Ta": {"shortest_A": 3.06, "within_4.08_A": {"pairs_per_nm2": 10.4, "mean_A": 3.06}}}, "work_of_separation_J_m2": 4.36, "work_of_parting_one_layer_within_the_wire_J_m2": 2.73, "found_by": "learned potentials' searches over translations and the number of the wire's formula units, with the lowest forms relaxed in r²SCAN. The orientation and termination were chosen, and the interface was kept sharp."}, "in_the_perfect_crystal": [{"form": "interstitial", "r²SCAN": {"nearest_site_of_the_clean_cell_A": 1.7, "guest_to_neighbours_A": {"Al": [1.82, 1.82, 1.82], "Sc": [2.12]}, "guest_Voronoi_volume_A3": 10.5, "largest_move_of_the_host_A": 0.13, "guest_Bader_charge_e": -1.87}}, {"form": "interstitial", "r²SCAN": {"nearest_site_of_the_clean_cell_A": 1.53, "guest_to_neighbours_A": {"Al": [1.76, 1.76], "Sc": [2.21, 2.21]}, "guest_Voronoi_volume_A3": 10.5, "largest_move_of_the_host_A": 0.24, "guest_Bader_charge_e": -1.8, "above_the_lowest_eV": 0.36}}], "at_the_interface": [{"form": "interstitial, 1.1 Å from the plane", "such_places_per_nm2": 10.37, "r²SCAN": {"nearest_site_of_the_clean_cell_A": 1.54, "guest_to_neighbours_A": {"Al": [1.79, 1.79], "Sc": [2.02], "Ta": [2.22]}, "guest_Voronoi_volume_A3": 10.8, "largest_move_of_the_host_A": 0.25, "segregation_energy_eV": -0.21}}, {"form": "interstitial, 0.2 Å from the plane, towards the TaN", "such_places_per_nm2": 3.46, "r²SCAN": {"nearest_site_of_the_clean_cell_A": 1.58, "guest_to_neighbours_A": {"Sc": [1.91], "Ta": [1.98, 1.98, 1.98], "N": [2.49]}, "guest_Voronoi_volume_A3": 11.1, "largest_move_of_the_host_A": 0.33, "segregation_energy_eV": -0.13}}, {"form": "interstitial, 2.8 Å from the plane", "such_places_per_nm2": 10.37, "r²SCAN": {"nearest_site_of_the_clean_cell_A": 1.68, "guest_to_neighbours_A": {"Al": [1.82, 1.86, 1.86], "Sc": [2.13]}, "guest_Voronoi_volume_A3": 10.9, "largest_move_of_the_host_A": 0.15, "segregation_energy_eV": -0.1}}, {"form": "interstitial, 2.5 Å from the plane", "such_places_per_nm2": 20.74, "r²SCAN": {"nearest_site_of_the_clean_cell_A": 1.47, "guest_to_neighbours_A": {"Al": [1.76, 1.78], "Sc": [2.19, 2.21]}, "guest_Voronoi_volume_A3": 10.7, "largest_move_of_the_host_A": 0.29, "segregation_energy_eV": 0.05}}, {"form": "interstitial, 2.1 Å from the plane", "such_places_per_nm2": 10.37, "r²SCAN": {"nearest_site_of_the_clean_cell_A": 1.58, "guest_to_neighbours_A": {"Al": [1.79, 1.86, 1.86], "Sc": [2.09]}, "guest_Voronoi_volume_A3": 10.5, "largest_move_of_the_host_A": 0.23, "segregation_energy_eV": 0.06}}, {"form": "interstitial, 3.4 Å from the plane", "such_places_per_nm2": 3.46, "r²SCAN": {"nearest_site_of_the_clean_cell_A": 1.71, "guest_to_neighbours_A": {"Al": [1.83, 1.83, 1.83], "Sc": [2.11]}, "guest_Voronoi_volume_A3": 10.5, "largest_move_of_the_host_A": 0.14, "segregation_energy_eV": 0.46}}], "lowest_form": {"segregation_energy_eV": {"r²SCAN": -0.21, "PBEsol": -0.17, "RPBE": -0.1}, "agreement": "The methods agree on the sign. In r²SCAN, PBEsol and RPBE the interface binds the guest. They span 0.11 eV, or 52% of the largest."}, "cohesion": {"method": "The cell is parted between its two materials by 13 Å of vacuum, with a dipole correction, and relaxed. The change in the work of separation is the guest's energy on the faces less that in its lowest form at the interface (Rice and Wang's measure), so a positive one strengthens it and a negative one embrittles it. This is ideal brittle parting, with no plasticity, and it matters only as far as the guest gathers there. r²SCAN relaxed 4 of the potential's forms on the faces. The two materials stay joined at the cell's second interface.", "lab_check": "This sort missed its lab check, of the sign of a guest's effect on adhesion. With the guest in the lowest form that counted on either face, r²SCAN (in some cases r²SCAN+rVV10) had the right sign in 12 of 13 cases where it lowers a measured adhesion, and in 6 of 11 where it raises one (3 of 11 before we found values on oxides' faces unsound, and stopped counting them). With the guest kept on the wire's face those were 9 of 13 and 9 of 11. Most of the measurements are loose, and a bare face can be far more reactive than a real one.", "doubts": ["Some of these results are doubtful; see the notes after them."], "with_the_guest_on_the_face_of_the_wire": {"form": "added, 0.8 Å beyond the outermost plane of the face of Al3Sc", "r²SCAN": {"guest_to_neighbours_A": {"Al": [1.82, 1.82], "Sc": [2.03]}, "largest_move_of_the_host_A": 0.11, "guest_Bader_charge_e": -1.7, "change_in_work_function_eV": -0.03, "segregation_energy_eV": -1.68}, "change_in_work_of_separation_eV_per_guest": {"r²SCAN": -1.47, "PBEsol": -1.45, "RPBE": -1.48}, "at_this_coverage": {"r²SCAN": {"J_m2": -0.27, "percent_of_the_clean_work": -6.2}}, "agreement": "The methods agree on the sign. In r²SCAN, PBEsol and RPBE it lowers the work of this parting, which isn't the easiest. They span 0.03 eV, or 2% of the largest."}, "with_the_guest_on_the_face_of_the_other_material": {"form": "added, 1.2 Å beyond the outermost plane of the face of TaN", "r²SCAN": {"guest_to_neighbours_A": {"Ta": [2.05, 2.05, 2.05], "N": [2.67]}, "largest_move_of_the_host_A": 0.03, "guest_Bader_charge_e": -1.24, "change_in_work_function_eV": -0.07, "segregation_energy_eV": -2.57}, "change_in_work_of_separation_eV_per_guest": {"r²SCAN": -2.36, "PBEsol": -2.35, "RPBE": -2.34}, "at_this_coverage": {"r²SCAN": {"J_m2": -0.44, "percent_of_the_clean_work": -10.0}}, "agreement": "The methods agree on the sign. In r²SCAN, PBEsol and RPBE it lowers the work of separation of the interface. They span 0.02 eV, or 1% of the largest."}, "notes_on_the_results": {"doubts": ["In r²SCAN, on the faces, the cell without the guest is magnetic, which may be an artefact.", "The clean Al3Sc parts more easily within itself, so this isn't where the joint would break, and its own atoms may also gain by staying on the other face."]}}, "structure": {"about": "The lowest form at the interface, relaxed in r²SCAN, in Å, from the guest outwards. The interface is normal to z.", "cell": [[8.669, 5.005, 0.0], [-8.669, 5.005, 0.0], [-2.89, 1.668, 25.415]], "atoms": "O 0.00 0.00 0.00; Al -0.27 1.77 -0.06; Al 1.40 -1.12 -0.06; Sc -1.72 -1.00 -0.35; Ta -0.17 -0.10 2.21; Sc 1.22 0.71 -2.53; Al 2.70 1.56 -0.05; Al -1.69 0.72 -2.65; Al -0.22 -1.83 -2.65; Al -3.12 1.54 -0.07; Al -0.22 -3.47 -0.07; Ta 1.25 2.39 2.27; Ta 2.70 -0.12 2.27; Ta -1.67 2.41 2.21; Ta 1.25 -2.65 2.21; Ta -1.63 -2.62 2.26; Ta -3.08 -0.11 2.26; N -0.20 1.54 3.71; N 1.24 -0.95 3.71; Al -0.24 3.19 -2.57; Al 2.64 -1.81 -2.57; N -1.63 -0.94 3.71; Sc 1.25 4.07 -0.31; Sc 4.16 -0.95 -0.31; Al -3.15 -1.82 -2.63; Al -4.55 -0.92 -0.07; N 2.70 1.56 3.71; Al 2.68 3.20 -2.60; Al 4.11 0.72 -2.60; Al -0.21 -0.12 -4.96; N -3.09 1.56 3.72; N -0.19 -3.45 3.72; Al 1.23 -4.28 -2.60; Ta -0.20 -0.11 5.15; Ta 4.14 2.39 2.19; Sc -4.56 0.71 -2.56; Ta -0.20 4.89 2.27; Ta -4.53 2.39 2.27; Al 1.22 2.37 -4.94; Al 2.67 -0.13 -4.94; N 1.25 4.05 3.73; N 4.13 -0.95 3.73; N -1.64 4.06 3.72; Sc -1.67 2.39 -4.96; Sc 1.23 -2.64 -4.96; Al 5.59 1.52 -0.07; Ta 1.25 2.38 5.15; Ta 2.69 -0.11 5.15; Al -3.11 -0.13 -4.96; Al -1.66 -2.63 -4.96; Ta -1.64 2.39 5.15; Ta 1.25 -2.62 5.15; N -4.53 -0.95 3.72; Ta -3.08 -0.12 5.15; Ta -1.64 -2.61 5.15; Ta 5.58 -0.10 2.27; Al -5.91 1.49 -0.05; Ta -5.97 -0.12 2.27; Al 5.57 -1.80 -2.60; N -0.20 1.55 6.60; N 1.25 -0.95 6.60; Sc 4.11 2.37 -4.96; N -1.64 -0.95 6.60; N 5.58 1.56 3.72; Al 4.12 -2.63 -4.95; Ta 4.14 2.39 5.15; Al 7.00 -0.86 -0.05; Ta -0.20 4.89 5.16; N -5.98 1.55 3.72; Ta -4.53 2.39 5.16; N 2.69 1.55 6.60; Al 5.56 -0.12 -4.95; N -3.09 1.55 6.61; N -0.20 -3.45 6.61; Al -0.21 1.54 -7.31; Al 1.23 -0.96 -7.31; Sc 7.00 0.70 -2.56; Sc -1.66 -0.96 -7.33; Ta 5.58 -0.11 5.16; Al -5.99 -0.13 -4.95; N 1.25 4.05 6.61; N 4.14 -0.95 6.61; Ta -5.98 -0.12 5.16; N -1.64 4.05 6.61; Al 2.67 1.54 -7.31; Ta -0.20 -0.12 8.05; N -4.53 -0.95 6.60; Al -3.11 1.54 -7.31; Al -0.22 -3.47 -7.31; Sc 1.23 4.04 -7.32; Sc 4.12 -0.96 -7.32; Ta 1.24 2.39 8.05; Ta 2.69 -0.12 8.05; Al 2.68 -3.47 -7.31; Ta -1.64 2.39 8.06; Ta 1.24 -2.62 8.06; Ta -3.09 -0.12 8.05; Ta -1.64 -2.62 8.05; Al -4.55 -0.95 -7.31; N 5.58 1.56 6.60; N -5.98 1.55 6.61; Al 5.57 1.54 -7.31; Ta 4.13 2.39 8.06; Ta -0.20 4.89 8.06; Ta -4.53 2.39 8.06; N -0.21 1.55 9.49; N 1.24 -0.96 9.49; N -1.65 -0.95 9.49; Al 8.45 -0.13 -4.95; Ta 5.58 -0.12 8.06; Sc 1.24 0.71 -9.70; Al -1.65 0.69 -9.67; Al -0.23 -1.78 -9.67; N 2.69 1.55 9.49; Ta -5.98 -0.12 8.06; N -3.08 1.55 9.49; N -0.19 -3.45 9.49; Al 7.01 -0.95 -7.31; Al -0.19 3.23 -9.67; Al 2.70 -1.78 -9.67; Al -3.08 -1.78 -9.67; N 1.24 4.05 9.49; N 4.13 -0.95 9.49; N -1.65 4.05 9.49; Al 4.12 0.69 -9.67; Al 2.66 3.23 -9.67; N -4.54 -0.96 9.49; Al 1.24 -4.32 -9.67; Sc -4.54 0.71 -9.70; Ta -0.20 -0.12 10.95; N 5.57 1.55 9.49; Ta 1.24 2.38 10.95; Ta 2.69 -0.12 10.95; Al 5.55 -1.78 -9.67; N -5.99 1.55 9.49; Ta -1.65 2.38 11.00; Ta 1.24 -2.62 11.00; Ta -3.09 -0.12 10.95; Ta -1.65 -2.62 10.95; Ta 4.13 2.38 11.00; Sc 7.02 0.71 -9.70; Ta -0.20 4.89 10.95; Ta -4.54 2.38 10.95; Al -0.26 -0.15 -12.14; Ta 5.58 -0.12 10.95; Sc -1.65 2.38 -11.95; Sc 1.24 -2.62 -11.95; Al 1.24 2.45 -12.14; Al 2.75 -0.15 -12.14; Ta -5.98 -0.12 10.95; Al -3.03 -0.15 -12.14; Al -1.65 -2.55 -12.14; Sc 4.13 2.38 -11.95; Al 4.13 -2.55 -12.14; Al 5.52 -0.15 -12.14; Al -6.04 -0.15 -12.14; Al 8.52 -0.15 -12.14"}, "run_times": ["relaxations with the learned potential PET-MAD, which propose the guest's sites, 3 runs (108 to 156 atoms): 140 to 264 s each on 16 vCPUs (AMD EPYC).", "r²SCAN relaxation, 11 runs (108 to 157 atoms): 58 to 610 s each on 8 vCPUs (AMD EPYC).", "r²SCAN single point, with a search for lower electronic states, in the DFT code, 3 runs (108 to 109 atoms): 312 to 493 s each on 8 vCPUs (AMD EPYC).", "PBEsol stresses of the perfect crystal, for its lattice, in the DFT code (4 atoms): 5 s on 16 vCPUs (AMD EPYC).", "PBEsol single point, with a search for lower electronic states, in the DFT code, 2 runs (108 to 109 atoms): 144 to 146 s each on 8 vCPUs (AMD EPYC).", "RPBE stresses of the perfect crystal, for its lattice, in the DFT code (4 atoms): 5 s on 16 vCPUs (AMD EPYC).", "RPBE single point, with a search for lower electronic states, in the DFT code, 2 runs (108 to 109 atoms): 130 to 171 s each on 8 vCPUs (AMD EPYC).", "r²SCAN single point, with a search for lower electronic states, in the DFT code (156 atoms): 1,054 s on 16 vCPUs (AMD EPYC).", "r²SCAN single point, with a search for lower electronic states, in the DFT code, 10 runs (156 to 157 atoms): 57 to 315 s each on one H200.", "PBEsol single point, with a search for lower electronic states, in the DFT code, 2 runs (156 to 157 atoms): 477 to 617 s each on 16 vCPUs (AMD EPYC).", "RPBE single point, with a search for lower electronic states, in the DFT code, 2 runs (156 to 157 atoms): 623 to 702 s each on 16 vCPUs (AMD EPYC).", "r²SCAN relaxation, in which at least one calculation stopped for want of memory, 6 runs: 558 to 951 s each on 8 vCPUs (AMD EPYC, Intel Xeon).", "r²SCAN relaxation, 6 runs (156 to 157 atoms): 14 to 22 s each on one H200.", "PBEsol single point, with a search for lower electronic states, in the DFT code, 4 runs (156 to 157 atoms): 36 to 49 s each on one H200.", "RPBE single point, with a search for lower electronic states, in the DFT code, 4 runs (156 to 157 atoms): 43 to 51 s each on one H200."]}